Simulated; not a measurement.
{"formula": "Al2BiSb", "space_group": "I-42d", "property": "self-trapping of a carrier as a small polaron", "of": {"carrier": "hole"}, "method": {"name": "r²SCAN+rVV10 supercell at one k-point, searched from several distortions in PBEsol, with the carrier's self-interaction avoided by taking its energy from an orbital of the distorted, neutral cell and its forces from a run with a twentieth of it", "program": "VASP 6.6.1, with our DFT code for the permittivities", "known_error": "In 34 cases in oxides and halides, of which only three were free holes, it agreed with measurement on whether a carrier traps itself."}, "notes": ["A starting distortion around a single atom was calculated for Bi and Sb, and for no other element.", "The values leave out spin–orbit coupling.", "The remaining notes are on the crystal's structure and ground state.", "The ground state's two gaps alone don't show whether spin–orbit coupling has inverted the bands.", "Without spin–orbit coupling, the gap in r²SCAN+rVV10 of a compound of Pb, Bi or Po can be far wider than the real one, as it is in PbTe and Bi₂Te₃.", "With spin–orbit coupling a gap in r²SCAN+rVV10 is usually too narrow, unless the bands are inverted, so it needn't be nearer the real one than the gap without."], "structure": {"cell": {"a": 6.247, "c": 12.489}, "sites": [["Al", "8d", 0.2591, 0.25, 0.125], ["Bi", "4a", 0, 0, 0], ["Sb", "4b", 0, 0, 0.5]], "relaxed_in": "r²SCAN+rVV10", "starting_structure": "a calculated one from the Alexandria database"}, "values": {"trapping_energy_eV": 0.0}, "ground_state": {"method": "r²SCAN+rVV10", "program": "our DFT code", "energy_above_hull_meV_per_atom": 14, "magnetic_order": "none"}, "notes_on_the_results": {"notes": ["The supercell has 48 atoms, and its images lie 11.7 Å apart. In that cell, at one mean-value k-point, away from Γ, VASP relaxed two starting distortions with PBEsol, in which none bound the hole, and then the likeliest of them with r²SCAN+rVV10. In r²SCAN+rVV10, at that k-point, the undistorted cell's highest filled orbital is 58% on Bi, 32% on Sb and 10% on Al, counting only what lies within spheres about the atoms.", "No self-trapped hole was found. From the likeliest starting structure it spread too far to count as localised in both functionals, even when the forces that it exerts on the atoms were artificially increased. So the trapping energy is given as 0. A large polaron, wider than the cell, isn't ruled out."]}, "run_times": {"this_property": ["Our DFT code, r²SCAN single point, 2 runs (8 atoms): 5 s (36 k-points) and 8 s (147 k-points) on 4 vCPUs (AMD EPYC).", "Our DFT code, r²SCAN single point with band energies, 2 runs (8 atoms, 36 k-points): 6 s (bands at 14 k-points) and 10 s (bands at 49 k-points) on 4 vCPUs (AMD EPYC).", "Our DFT code, r²SCAN DFPT Γ-point phonons, permittivity and Born charges with their ground state (8 atoms, 5×5×5 k-mesh, 9×9×9 k-mesh for the density and further k-points of its own for the field's response): 75 s on 16 vCPUs (AMD EPYC)."]}}